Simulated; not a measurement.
{"formula": "LaCrTiO6", "space_group": "P-31c", "property": "dielectric response", "method": {"name": "r²SCAN+U (U = 1 eV on Cr and 1.4 eV on Ti) finite displacements for the vibrations and the Born charges, by forces and Berry phases, and HSE06 perturbation theory for the electronic permittivity, at 0 K, in its magnetic order", "program": "dft", "known_error": "In our tests of this method on magnetic insulators in which HSE06 gave a value, most of them with a U, the electronic permittivity was typically 5% from the measured one (12 crystals, whose mean errors reached 10%), and the static one typically 7% (15, many measured at room temperature, whose mean errors reached 21%)."}, "notes": ["Perturbation theory here doesn't take r²SCAN with spin, so the electronic permittivity is HSE06's, on the same structure.", "The indices and the reflectance, at normal incidence, hold well below the gap and above the vibrations, and the polarisability is by Clausius and Mossotti's relation. A single permittivity is a mean over directions, and the single index and the reflectance follow from the mean electronic permittivity. The principal indices are listed lowest first, and the birefringence is their spread.", "Tensors have x along a and y in the plane of a and b, and a Born tensor is that of the atom at its site's listed position, with a row for each direction of the field.", "The listed frequencies are harmonic, at Γ and transverse, with each degenerate set given once, and a negative one is imaginary. Stability away from Γ wasn't calculated.", "The remaining notes are on the crystal's structure and ground state.", "r²SCAN+U can choose the wrong magnetic order, or give one to a crystal that really has none."], "caution": "Some of these results are doubtful; see the notes after them.", "structure": {"cell": {"a": 5.046, "c": 10.311}, "sites": [["La", "2b", 0, 0, 0], ["Cr", "2c", "1/3", "2/3", 0.25], ["Ti", "2d", "2/3", "1/3", 0.25], ["O", "12i", 0.0126, 0.3864, 0.1468]], "relaxed_in": "r²SCAN+U (U = 1 eV on Cr and 1.4 eV on Ti)", "starting_structure": "a calculated one from the Open Quantum Materials Database"}, "values": {"static_permittivity": null, "electronic_permittivity": 5.64, "ionic_permittivity": null, "refractive_index": 2.38, "principal_refractive_indices": [2.125, 2.492, 2.492], "birefringence": 0.367, "reflectance_below_the_gap": 0.166, "electronic_polarisability_Å3_per_formula_unit": 16.5, "static_permittivity_tensor": null, "electronic_permittivity_tensor": [[6.21, 0, 0], [0, 6.21, 0], [0, 0, 4.51]], "born_charges_e": [{"site": "La", "mean": 5.53, "tensor": [[5.27, 0.09, 0], [-0.09, 5.27, 0], [0, 0, 6.06]]}, {"site": "Cr", "mean": 7.03, "tensor": [[8.41, 0, 0], [0, 8.41, 0], [0, 0, 4.26]]}, {"site": "Ti", "mean": 5.05, "tensor": [[6.5, 0, 0], [0, 6.5, 0], [0, 0, 2.16]]}, {"site": "O", "mean": -2.94, "tensor": [[-2.72, -0.42, 1.03], [-2.45, -4.01, -1.64], [0.24, -1.12, -2.08]]}], "infrared_active_frequencies_cm-1": [-657, -113, 82, 109, 117, 176, 255, 260, 375, 418, 472, 493, 570, 588], "permittivity_that_each_adds": null, "other_optical_frequencies_cm-1": [-417, -107, 103, 141, 166, 211, 246, 263, 284, 302, 395, 432, 487, 489, 609, 674, 693, 695, 700, 731], "highest_polar_longitudinal_frequency_cm-1": 783}, "ground_state": {"method": "r²SCAN+U", "program": "dft", "energy_above_hull_meV_per_atom": 115, "magnetic_order": "ferromagnetic"}, "notes_on_the_results": {"notes": ["The static permittivity is too unsure to count as a result. A vibration at Γ is imaginary, at 657i cm⁻¹, so in r²SCAN+U the crystal would distort, unless zero-point motion or heat holds it. The ions' response holds only at a minimum. Moving the atoms along the vibration at 657i cm⁻¹ would lower the space group to Cc or C2, or further, depending on how its components are combined. From the electrons and the real vibrations alone, the static permittivity would be 61.5 in the plane of a and b and 21.7 along c, with a mean of 48.3. That leaves out a polar vibration that came out imaginary or at zero, so a real crystal's value may be far higher for a field along that vibration's dipole.", "The lowest optical vibration's kinetic energy is 92% O, and the highest one's 65% O, 22% Cr and 13% Ti.", "Where the gap without exact exchange is narrow or closed, as it is here, HSE06's electronic permittivity can be far off.", "The structure's symmetry forbids piezoelectricity.", "For comparison, the crystal was relaxed again and calculated wholly in PBEsol, with a U of 2.8 eV on Cr. Its volume there is 1.6% smaller. Its gap on the k-mesh is then 0.39 eV. That gives a mean electronic permittivity of 9.78 and no firm static one, with the lowest vibration at 681i cm⁻¹. That relaxation, and any run in PBEsol with phonons or Berry phases, count in this record's times, but not in its values.", "The remaining notes are on the crystal's structure and ground state.", "In our tests on oxides of tetravalent or pentavalent Cr, so narrow a gap in r²SCAN with a U was typically a quarter of HSE06's. So it may be several times too narrow, though the only one that we could set against measurement was too wide."]}, "run_times": {"this_property": ["r²SCAN+U finite-difference Γ-point phonons with their ground state (18 atoms, 256 k-points, spin-polarised): 26 min on 16 vCPUs (Intel Xeon).", "r²SCAN+U single point with Berry-phase polarisation, 10 runs (18 atoms, 256 k-points, spin-polarised): 20 s to 4.2 min each on 16 vCPUs, summing to 26 min.", "HSE06 single point (18 atoms, 48 k-points, spin-polarised): 3.8 min on 16 vCPUs (Intel Xeon).", "HSE06 DFPT permittivity and Born charges with their ground state (18 atoms, 48 k-points, further k-points of its own for the field's response, spin-polarised): 8.7 min on 32 vCPUs (Intel Xeon).", "PBEsol+U single point, 13 runs (18 atoms, spin-polarised): from 10 s (32 k-points, light settings) to 36 s (48 k-points) on 4 vCPUs (Intel Xeon), summing to 4.3 min.", "PBEsol+U search for the lowest filling of the orbitals, 2 runs (18 atoms, 12 k-points, spin-polarised, light settings): 5 s to 5.7 min each on 4 vCPUs (Intel Xeon).", "PBEsol+U relaxation (18 atoms, 108 k-points, spin-polarised, 6 steps): 13 s on 16 vCPUs (Intel Xeon).", "PBEsol+U single point with band energies, 3 runs (18 atoms, 256 k-points, spin-polarised): from 13 s (bands at 12 k-points) to 22 s (bands at 74 k-points) on 16 vCPUs (Intel Xeon), summing to 49 s.", "PBEsol+U DFPT Γ-point phonons, permittivity and Born charges with their ground state (18 atoms, 256 k-points, 256-point k-mesh for the field's response in a reduced basis, spin-polarised): 77 min on 16 vCPUs (Intel Xeon).", "Together these used 41 vCPU-hours."]}}